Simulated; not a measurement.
{"formula": "Sr2Cu3AgGa4", "space_group": "P-4m2", "property": "Bader charges", "method": {"name": "r²SCAN, with Bader's analysis of the density", "program": "our DFT code", "known_error": "In our tests on over 100 crystals, our DFT code's and VASP's mean charges of an element differed by 0.01 e in the median, and by about 0.3 e at most, in perchlorates, where our DFT code's match a calculation with all the electrons."}, "notes": ["Sites are numbered by element in the order of the structure's list, and are given only where an element's atoms differ by 0.05 e or more.", "A Bader charge is not an oxidation state: in a salt it's usually smaller, and in an alloy it also counts how the atoms share the space.", "Our own script averages the atoms' charges, and gives any maximum of the density on a bond between two like atoms of a non-metal or metalloid to those atoms.", "Electrons between the atoms, as in an electride, count as an atom's unless the density has a maximum there."], "values": {"mean_charges_e": {"Sr": 1.38, "Cu": -0.5, "Ag": -0.57, "Ga": -0.17}, "charges_of_unlike_sites_e": {"Cu1": -0.35, "Cu2": -0.58, "Ga1": -0.14, "Ga2": -0.14, "Ga3": -0.2}, "mean_basin_volumes_Å3": {"Sr": 18.5, "Cu": 18.5, "Ag": 22.2, "Ga": 19.9}}, "structure": {"cell": {"a": 4.318, "c": 10.425}, "sites": [["Sr", "2g", 0, 0.5, 0.2544], ["Cu", "1a", 0, 0, 0], ["Cu", "2g", 0, 0.5, 0.6242], ["Ag", "1b", 0.5, 0.5, 0], ["Ga", "1c", 0.5, 0.5, 0.5], ["Ga", "1d", 0, 0, 0.5], ["Ga", "2g", 0, 0.5, 0.8661]], "relaxed_in": "r²SCAN", "starting_structure": "a calculated one from the Alexandria database"}, "ground_state": {"method": "r²SCAN", "program": "our DFT code", "energy_above_hull_meV_per_atom": 70, "magnetic_order": "none"}, "run_times": {"this_property": ["Our DFT code, r²SCAN single point with Bader charges (10 atoms, 432 k-points): 32 s on 4 vCPUs (AMD EPYC)."]}}